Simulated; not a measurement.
{"formula": "La2Y5Sc2", "space_group": "P-1", "property": "a calculation that gave no result", "of": {"calculation": "a calculation of field gradients", "settings": {"element": "Sc", "spin_orbit": false}}, "method": {"name": "a calculation of field gradients, for the crystal as relaxed in r²SCAN", "program": "dft"}, "caution": "The crystal's structure or ground state is in some doubt; see the notes after the results.", "structure": {"cell": {"a": 6.192, "b": 6.193, "c": 8.057, "alpha": 82.3, "beta": 74.57, "gamma": 80.36}, "sites": [["La", "2i", 0.3269, 0.6675, 0.6583], ["Y", "1a", 0, 0, 0], ["Y", "2i", 0.2248, 0.4502, 0.1204], ["Y", "2i", 0.4413, 0.8933, 0.225], ["Sc", "2i", 0.1001, 0.2254, 0.5544]], "relaxed_in": "r²SCAN", "starting_structure": "a calculated one from the Alexandria database"}, "ground_state": {"method": "r²SCAN", "program": "dft", "energy_above_hull_meV_per_atom": 87, "magnetic_order": "antiferromagnetic"}, "notes_on_the_results": {"notes": ["The electrons settled in another state when they were calculated again.", "The remaining notes are on the crystal's structure and ground state.", "DFT often gives a metal weak moments that the real one lacks, so this one's may not be real."]}, "run_times": {"this_calculation": ["r²SCAN single point with electric field gradients (18 atoms, 180 k-points, spin-polarised): 4.0 min on 32 vCPUs (AMD EPYC).", "r²SCAN single point with electric field gradients (18 atoms, 180 k-points, spin-polarised): 8.1 min on 16 vCPUs (AMD EPYC).", "Together these used 4.3 vCPU-hours."]}}